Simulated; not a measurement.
{"formula": "K4Ni3O6", "space_group": "P1", "property": "refractive index and optical absorption", "method": {"name": "r²SCAN+U by independent particles, moved to HSE06's gap, without excitons, local fields, phonons or spin–orbit coupling", "program": "dft", "known_error": "We have no test on magnets, and in our tests on 54 other crystals with direct gaps over 1.2 eV, it missed the refractive index measured below the gap by 3% on average."}, "notes": ["The onsets share the error of HSE06's gap. In our tests on 44 magnetic insulators of 3d metals, HSE06 missed the measured gap, mostly an edge of absorption, by 0.7 eV on average, and was usually too wide.", "The remaining notes are on the crystal's structure and ground state.", "In our tests on oxides, the gap in r²SCAN with a U missed measured ones by 0.5 eV on average, and was about as often too wide as too narrow.", "r²SCAN+U can choose the wrong magnetic order, or give one to a crystal that really has none.", "With a U, an order of the d orbitals can distort a crystal far more than it really does."], "caution": "Some of these results are doubtful; see the notes after them.", "values": {"refractive_index_at_long_wavelengths": 1.94, "electronic_permittivity": 3.78, "refractive_index_at_589_nm": 2.23, "refractive_index_at_589_nm_by_polarisation": {"at 33° from a": 1.77, "at 56° from b": 1.99, "at 12° from c": 2.79}, "birefringence_at_long_wavelengths": 0.495, "birefringence_at_589_nm": 1.02, "abbe_number": null, "onset_of_direct_absorption_at_1_per_μm_eV": 2.15, "onset_above_band_gap_eV": 0.05, "onset_of_direct_absorption_at_10_per_μm_eV": 2.43, "direct_absorption_at_589_nm_per_μm": 0, "efficiency_of_an_ideal_solar_cell_0.5_μm_thick_by_direct_absorption_percent": 14.7}, "structure": {"cell": {"a": 5.387, "b": 5.428, "c": 7.769, "alpha": 89.03, "beta": 88.28, "gamma": 68.44}, "sites": [["K", "1a", 0, 0, 0], ["K", "1a", 0.0225, 0.0316, 0.5078], ["K", "1a", 0.6586, 0.672, 0.2611], ["K", "1a", 0.6993, 0.7037, 0.7784], ["Ni", "1a", 0.3012, 0.3093, 0.223], ["Ni", "1a", 0.3516, 0.3512, 0.8925], ["Ni", "1a", 0.375, 0.3902, 0.5608], ["O", "1a", 0.0801, 0.4804, 0.0439], ["O", "1a", 0.1285, 0.5504, 0.3958], ["O", "1a", 0.2178, 0.6254, 0.7295], ["O", "1a", 0.48, 0.0749, 0.0479], ["O", "1a", 0.5269, 0.1497, 0.4003], ["O", "1a", 0.6168, 0.2207, 0.7354]], "relaxed_in": "r²SCAN+U (U = 2.4 eV on Ni)", "starting_structure": "a calculated one from the Materials Project"}, "ground_state": {"method": "r²SCAN+U", "program": "dft", "energy_above_hull_meV_per_atom": 1, "magnetic_order": "antiferromagnetic"}, "notes_on_the_results": {"notes": ["Every transition is moved up by 1.25 eV, which makes the least direct gap 2.15 eV, as in HSE06. The band gap in HSE06 is 2.10 eV, and without phonons nothing is absorbed between the two.", "The transition across r²SCAN+U's least direct gap is forbidden or nearly so: its Kane energy 2|p|²/m is under 0.01 eV. No transition at that point up to 3.0 eV higher has a mean Kane energy of 1 eV.", "Some polarisation reaches 1 per μm at 2.15 eV, and at 2.95 eV all of them do, a spread of 0.80 eV. The first polarisation lies at 19° from c and the last along a, 81° apart. In between, the strongest absorption falls back to 0.14 per μm, at 2.74 eV.", "Up to 9 eV, the mean ε₂, smoothed, has 5 peaks, of which the lowest in energy and the most prominent are 3.7 at 2.5 eV, 2.7 at 4.5 eV, 5.3 at 5.9 eV and 3.2 at 7.0 eV.", "The mean index doesn't rise from 656 nm to 486, where it is 2.10 and 0.78, so it has no Abbe number.", "Sunlight (AM1.5G) offers 12.4 mA/cm² above the band gap of 2.10 eV, of which a film 500 nm thick on a mirror, with no reflection at its front, absorbs 8.9. With only the radiative loss of a perfect absorber with that gap, a film's efficiency would be 14.7%. That is as uncertain as the absorption near the edge.", "The shift exceeds the gap that it corrects, so the strength of the absorption near the edge is uncertain. Where that absorption is strong, the index is uncertain too, even at long wavelengths. In a magnet one shift for all transitions is crude, and those within an ion's own shell, which colour many such crystals, are missing.", "The remaining notes are on the crystal's structure and ground state.", "The crystal's relaxation began in space group C2/m with 13 atoms in the primitive cell, and didn't keep that symmetry."]}, "run_times": {"this_property": ["HSE06 single point with band energies (26 atoms, 24 k-points, bands at 4 k-points, spin-polarised): 3.5 min on 16 vCPUs (Intel Xeon).", "r²SCAN+U single point with independent-particle optics, 2 runs (26 atoms, 96 k-points, spin-polarised): 2.8 min (1 k-point for the optics, 65 empty bands) and 65 min (116 empty bands) on 16 vCPUs (AMD EPYC).", "Together these used 19 vCPU-hours."]}}